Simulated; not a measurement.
{"formula": "MgCrSF5", "space_group": "P-1", "property": "altermagnetism and spin splitting", "method": {"name": "r²SCAN+U (U = 1 eV on Cr)", "program": "dft", "known_error": "Its classing of a given order agreed with a second analysis for all 137 antiferromagnets in our tests, so it is as sure as the calculated order and structure."}, "notes": ["These values belong to the calculated collinear order, which may well not be the real one, and another order would have others.", "In the calculated order, spins are opposed in all of the Cr1–Cr2 pairs at 3.68 Å. An element's sites are numbered as they come in the structure. The real crystal's pattern can be another.", "The remaining notes are on the crystal's structure and ground state.", "In our tests on five chlorides and bromides, the gap in r²SCAN with a U was up to 1.5 eV too narrow. We have tested no fluoride, whose gap may be several eV too narrow.", "r²SCAN+U can choose the wrong magnetic order, or give one to a crystal that really has none."], "values": {"is_altermagnet": false, "largest_spin_moment_within_a_sphere_μB": 2.41}, "structure": {"cell": {"a": 5.456, "b": 6.394, "c": 7.351, "alpha": 109.01, "beta": 92.08, "gamma": 114}, "sites": [["Mg", "2i", 0.2886, 0.5563, 0.4111], ["Cr", "1a", 0, 0, 0], ["Cr", "1b", 0, 0, 0.5], ["S", "2i", 0.4837, 0.1446, 0.0101], ["F", "2i", 0.0249, 0.7036, 0.4921], ["F", "2i", 0.0457, 0.9306, 0.2322], ["F", "2i", 0.0734, 0.3323, 0.1485], ["F", "2i", 0.3855, 0.1638, 0.6035], ["F", "2i", 0.4907, 0.632, 0.6653]], "relaxed_in": "r²SCAN+U (U = 1 eV on Cr)", "starting_structure": "a calculated one from the Alexandria database"}, "ground_state": {"method": "r²SCAN+U", "program": "dft", "energy_above_hull_meV_per_atom": 186, "magnetic_order": "antiferromagnetic"}, "notes_on_the_results": {"notes": ["It isn't an altermagnet, since a translation takes one spin's atoms to the other's, which makes the two spins' bands the same at every k-point. None of the orders that were searched is one.", "The remaining notes are on the crystal's structure and ground state.", "The crystal's relaxation began in space group P1 with 16 atoms in the primitive cell, and ended within 0.03 Å of the higher symmetry of space group P-1."]}}